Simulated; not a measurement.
{"material": "amorphous Al₇₂La₂₈ oxide", "family": "amorphous high-κ oxides", "design": {"base": "Al", "second": "La", "second_percent": 28, "third": null, "third_percent": 0, "fourth": null, "fourth_percent": 0, "nitrogen": 0}, "nominal_atomic_percent": {"Al": 28.8, "La": 11.2, "O": 60.0}, "method": "One cell of this glass, which learned potentials quenched from the melt and DFT then relaxed. One cell's values scatter about the glass's. Springs kept the hot anions from pairing. So fast a quench leaves more disorder than a real glass has, and the composition may really crystallise or unmix. VASP then calculated the cells in r²SCAN+rVV10 at one k-point, without spin. A cell counts as relaxed if no force is over 0.15 eV/Å. A learned potential proposes how the ions follow a strain or a field, and directions in which it slides are pinned. That can leave one cell's modulus a fifth too high. The moduli are Voigt's averages, an upper bound. Neighbours are counted within 1.32 times the cation's usual distance to its three nearest anions, and their means are over the cations. The mean bond length averages each kind of bond's median. The formation energy is from the elements' crystals and molecules, whose runs had their own cutoff and k-meshes, with no correction. The electrons' responses are plain r²SCAN's. The spectrum is of independent electrons on a finer mesh, with the empty bands raised by HSE06's shift. Tauc's line is fitted where α is 30,000 to 200,000 per cm, and no gap is given where it ends well below the cells' lowest transitions. The index is at 633 nm, from ε∞ in a finite field, with that spectrum's dispersion.", "check_against_measurements": {"summary": "Against measurements on dense films and bulk glasses of oxides and oxynitrides, this method's mean error, and its root-mean-square error in a change, were: density 1% low and 5% (45 cases); Young's modulus 18% low and 21% (29 cases); index 1% high and 3% (34 cases); dielectric constant κ 3% low and 37% (76 cases); Tauc gap 13% low and 23% (31 cases, and 1 with no value). Over amorphous materials of all sorts, they were 1% high and 2% for 50 bond lengths, and 1% high and 13% for 53 coordination numbers. No formation energy or thermal conductivity was compared.", "properties": {"density": {"bar": "met", "least_change_taken_as_resolved": "12%"}, "Young's modulus": {"bar": "missed, with an error in a change of 21% (23% among films), against a bar of 11% and 64% for predicting no change", "least_change_taken_as_resolved": "26%"}, "refractive index": {"bar": "missed, with an error in a change of 4.1% among films, against a bar of 3.5% and 19% for predicting no change", "least_change_taken_as_resolved": "7%"}, "dielectric constant κ": {"bar": "missed, with an error in a change of 37% (45% among films), against a bar of 15% and 90% for predicting no change", "least_change_taken_as_resolved": "57%"}, "Tauc gap": {"bar": "missed, with an error in a change of 23%, against a bar of 9% and 39% for predicting no change", "least_change_taken_as_resolved": "26%"}, "mean bond length": {"bar": "missed, with an error in a change of 2.7% among films, against a bar of 2% and 22% for predicting no change", "least_change_taken_as_resolved": "4%"}, "mean coordination number": {"bar": "missed, with an error in a change of 13% (15% among films), against a bar of 10% and 69% for predicting no change", "least_change_taken_as_resolved": "17%"}}}, "atoms_in_the_cell": {"Al": 29, "La": 11, "O": 60}, "density_g_per_cm3": 4.34, "youngs_modulus_gpa": 117.641, "mean_coordination": 5.275, "mean_bond_length_angstrom": 2.073, "formation_energy_ev_per_atom": -3.391, "bulk_modulus_gpa": 89.533, "shear_modulus_gpa": 45.917, "failures": [], "structure_from_the_learned_potential": {"cubic_cell_side_angstrom": 10.794, "positions_angstrom": {"Al": [[4.998, 10.56, 6.031], [1.983, 0.23, 2.423], [2.908, 8.782, 4.703], [0.054, 1.107, 7.73], [10.72, 1.378, 0.011], [7.383, 7.135, 10.407], [5.177, 2.984, 6.561], [4.496, 5.453, 8.399], [6.137, 4.143, 3.782], [0.401, 7.234, 5.702], [1.877, 6.682, 2.343], [3.551, 9.072, 1.564], [6.364, 9.4, 0.162], [10.341, 3.965, 9.124], [7.029, 10.031, 3.715], [1.113, 1.358, 5.259], [5.923, 8.09, 8.038], [6.737, 3.48, 8.853], [10.481, 6.362, 0.091], [7.249, 6.68, 2.727], [2.399, 10.592, 9.894], [0.462, 3.979, 6.04], [5.378, 0.528, 8.87], [9.672, 9.16, 0.494], [9.108, 4.32, 3.905], [1.918, 9.976, 7.03], [8.22, 1.096, 10.036], [0.096, 9.073, 3.659], [5.906, 7.803, 4.76]], "La": [[1.571, 7.224, 8.613], [4.425, 5.441, 0.794], [3.451, 5.415, 5.159], [8.102, 4.065, 0.947], [8.196, 5.801, 7.152], [8.055, 1.959, 6.125], [8.917, 9.205, 6.867], [5.006, 1.58, 1.411], [9.312, 1.061, 2.833], [1.53, 3.427, 2.121], [2.682, 2.972, 9.162]], "O": [[6.787, 7.737, 6.306], [7.654, 7.52, 8.615], [3.091, 7.432, 1.303], [3.116, 5.508, 9.476], [7.66, 3.3, 4.103], [5.66, 9.66, 4.73], [3.435, 3.301, 0.468], [0.209, 5.553, 9.405], [5.631, 1.369, 5.928], [4.146, 7.555, 4.657], [5.549, 9.955, 7.67], [1.773, 8.301, 6.173], [5.872, 3.784, 2.076], [10.794, 8.042, 10.51], [0.351, 3.137, 10.468], [6.152, 5.951, 4.0], [5.886, 4.966, 9.388], [2.474, 9.408, 8.635], [4.91, 3.661, 4.9], [9.075, 1.956, 0.61], [1.445, 3.055, 4.864], [2.85, 5.297, 2.889], [0.115, 10.089, 7.406], [6.757, 3.813, 7.012], [6.558, 6.41, 1.132], [7.119, 8.262, 3.415], [4.611, 6.958, 7.59], [2.977, 9.638, 3.131], [1.086, 0.944, 9.444], [8.253, 10.662, 4.855], [0.854, 0.0, 4.021], [6.958, 2.495, 10.301], [8.78, 6.076, 0.012], [5.1, 9.765, 1.271], [10.027, 3.342, 2.817], [7.949, 8.654, 0.467], [9.602, 4.423, 5.582], [10.079, 9.449, 2.196], [3.896, 0.727, 9.801], [0.63, 5.849, 1.465], [9.045, 1.288, 8.368], [0.427, 3.292, 7.722], [1.19, 5.623, 5.936], [3.32, 10.117, 5.856], [5.736, 8.095, 9.923], [0.658, 1.157, 1.606], [3.948, 4.137, 7.298], [3.08, 1.576, 2.65], [10.285, 1.559, 5.938], [1.792, 1.029, 6.88], [8.584, 4.067, 8.892], [7.08, 0.428, 2.434], [1.36, 7.733, 3.713], [10.179, 7.162, 7.176], [2.351, 10.136, 0.785], [9.997, 8.319, 4.932], [8.628, 5.666, 2.938], [9.618, 10.679, 10.456], [5.414, 2.201, 8.29], [6.726, 0.026, 9.948]]}}, "structure_relaxed_by_dft": {"cubic_cell_side_angstrom": 10.776, "positions_angstrom": {"Al": [[4.977, 10.54, 6.012], [1.971, 0.218, 2.424], [2.89, 8.753, 4.689], [0.058, 1.139, 7.706], [10.696, 1.374, 0.02], [7.363, 7.118, 10.375], [5.171, 2.978, 6.545], [4.507, 5.444, 8.378], [6.128, 4.131, 3.779], [0.392, 7.211, 5.714], [1.856, 6.668, 2.331], [3.535, 9.055, 1.551], [6.348, 9.377, 0.168], [10.334, 3.958, 9.121], [7.013, 10.011, 3.71], [1.151, 1.37, 5.241], [5.89, 8.078, 8.017], [6.741, 3.471, 8.833], [10.473, 6.357, 0.067], [7.249, 6.673, 2.714], [2.386, 10.584, 9.87], [0.46, 3.956, 6.042], [5.369, 0.526, 8.853], [9.658, 9.145, 0.498], [9.098, 4.319, 3.909], [1.911, 9.967, 7.008], [8.195, 1.091, 10.027], [0.084, 9.045, 3.666], [5.89, 7.774, 4.745]], "La": [[1.645, 7.196, 8.589], [4.416, 5.44, 0.803], [3.433, 5.398, 5.151], [8.097, 4.06, 0.941], [8.199, 5.798, 7.181], [8.036, 1.948, 6.123], [8.902, 9.196, 6.881], [4.995, 1.582, 1.419], [9.303, 1.058, 2.849], [1.531, 3.414, 2.118], [2.672, 2.975, 9.144]], "O": [[6.755, 7.69, 6.303], [7.633, 7.552, 8.598], [3.065, 7.417, 1.28], [3.139, 5.48, 9.473], [7.655, 3.294, 4.11], [5.652, 9.627, 4.729], [3.432, 3.298, 0.471], [0.242, 5.538, 9.374], [5.608, 1.365, 5.899], [4.131, 7.53, 4.627], [5.531, 9.938, 7.652], [1.764, 8.286, 6.159], [5.874, 3.77, 2.073], [0.012, 8.038, 10.498], [0.344, 3.133, 10.471], [6.143, 5.938, 3.979], [5.917, 4.989, 9.352], [2.468, 9.402, 8.611], [4.895, 3.655, 4.891], [9.052, 1.955, 0.614], [1.475, 3.076, 4.858], [2.842, 5.291, 2.872], [0.116, 10.109, 7.355], [6.749, 3.822, 6.988], [6.56, 6.392, 1.121], [7.106, 8.249, 3.402], [4.546, 6.962, 7.579], [2.955, 9.605, 3.118], [1.07, 0.947, 9.428], [8.233, 10.646, 4.859], [0.849, 10.767, 4.028], [6.936, 2.495, 10.296], [8.77, 6.056, 10.733], [5.085, 9.748, 1.275], [10.016, 3.326, 2.831], [7.935, 8.633, 0.461], [9.596, 4.451, 5.582], [10.065, 9.431, 2.198], [3.88, 0.743, 9.764], [0.611, 5.829, 1.456], [9.013, 1.266, 8.336], [0.423, 3.257, 7.724], [1.199, 5.607, 5.989], [3.302, 10.102, 5.827], [5.706, 8.075, 9.908], [0.653, 1.146, 1.611], [3.948, 4.121, 7.294], [3.064, 1.567, 2.664], [10.292, 1.616, 5.896], [1.811, 1.047, 6.873], [8.582, 4.028, 8.874], [7.068, 0.435, 2.435], [1.348, 7.7, 3.715], [10.163, 7.166, 7.19], [2.346, 10.132, 0.777], [9.968, 8.284, 4.934], [8.624, 5.658, 2.93], [9.596, 10.666, 10.447], [5.446, 2.191, 8.264], [6.706, 0.021, 9.937]]}}, "run_times": ["melt and quench on the learned potential PET-MAD-S 1.6 (with VASP's single points, to correct its pressure), 6 runs (100 atoms): 5,888 to 8,168 s each on 4 vCPUs (AMD EPYC).", "r²SCAN+rVV10 relaxation in VASP, 6 runs (100 atoms): 204 to 1,086 s each on 16 vCPUs (AMD EPYC, Intel Xeon).", "r²SCAN response to a field in VASP, 4 runs (100 atoms): 773 to 2,536 s each on 16 vCPUs (AMD EPYC, Intel Xeon).", "r²SCAN+rVV10 force constants in VASP, 4 runs (100 atoms): 565 to 877 s each on 16 vCPUs (AMD EPYC, Intel Xeon).", "r²SCAN+rVV10 elastic constants in VASP, 5 runs (100 atoms): 824 to 1,664 s each on 16 vCPUs (AMD EPYC, Intel Xeon).", "HSE06 levels in VASP, 4 runs (100 atoms): 217 to 253 s each on 16 vCPUs (AMD EPYC, Intel Xeon).", "r²SCAN optical spectrum in VASP, 4 runs (100 atoms): 482 to 874 s each on 16 vCPUs (AMD EPYC, Intel Xeon).", "r²SCAN+rVV10 elastic constants in VASP, with no result: 1,528 s on 16 vCPUs (AMD EPYC)."]}